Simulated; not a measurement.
{"formula": "Sr8V6O19", "space_group": "C2", "property": "Bader charges", "method": {"name": "r²SCAN+U (U = 1 eV on V), with Bader's analysis of the density", "program": "our DFT code", "known_error": "In our tests on over 100 crystals, our DFT code's and VASP's mean charges of an element differed by 0.01 e in the median, and by about 0.3 e at most, in perchlorates, where our DFT code's match a calculation with all the electrons."}, "notes": ["Sites are numbered by element in the order of the structure's list, and are given only where an element's atoms differ by 0.05 e or more.", "A Bader charge is not an oxidation state: in a salt it's usually smaller, and in an alloy it also counts how the atoms share the space.", "Our own script averages the atoms' charges, and gives any maximum of the density on a bond between two like atoms of a non-metal or metalloid to those atoms.", "The remaining notes are on the crystal's structure and ground state.", "In our tests on oxides, the gap in r²SCAN with a U missed measured ones by 0.5 eV on average, and was about as often too wide as too narrow.", "r²SCAN+U can choose the wrong magnetic order, or give one to a crystal that really has none.", "With a U, an order of the d orbitals can distort a crystal far more than it really does."], "structure": {"cell": {"a": 5.508, "b": 27.865, "c": 5.508, "beta": 90.47}, "sites": [["Sr", "2a", 0, 0, 0], ["Sr", "2a", 0, 0.1324, 0], ["Sr", "2a", 0, 0.7281, 0], ["Sr", "2a", 0, 0.8626, 0], ["Sr", "2b", 0, 0.229, 0.5], ["Sr", "2b", 0, 0.3627, 0.5], ["Sr", "2b", 0, 0.4995, 0.5], ["Sr", "2b", 0, 0.6303, 0.5], ["V", "2a", 0, 0.2924, 0], ["V", "2a", 0, 0.4273, 0], ["V", "2a", 0, 0.57, 0], ["V", "2b", 0, 0.0729, 0.5], ["V", "2b", 0, 0.7849, 0.5], ["V", "2b", 0, 0.9385, 0.5], ["O", "2a", 0, 0.2222, 0], ["O", "2a", 0, 0.3623, 0], ["O", "2a", 0, 0.4928, 0], ["O", "2a", 0, 0.64, 0], ["O", "2b", 0, 0.1413, 0.5], ["O", "2b", 0, 0.7193, 0.5], ["O", "2b", 0, 0.9994, 0.5], ["O", "4c", 0.2314, 0.7977, 0.7304], ["O", "4c", 0.2394, 0.5674, 0.2387], ["O", "4c", 0.2404, 0.9246, 0.7403], ["O", "4c", 0.2405, 0.9245, 0.2597], ["O", "4c", 0.247, 0.7938, 0.2519], ["O", "4c", 0.2483, 0.0669, 0.2524]], "relaxed_in": "r²SCAN+U (U = 1 eV on V)", "starting_structure": "a calculated one from the Materials Project"}, "values": {"mean_charges_e": {"Sr": 1.6, "V": 2.07, "O": -1.33}, "charges_of_unlike_sites_e": {"V1": 1.97, "V2": 2.17, "V3": 2.15, "V4": 1.98, "V5": 2.08, "V6": 2.08, "O1": -1.43, "O2": -1.24, "O3": -1.29, "O4": -1.39, "O5": -1.4, "O6": -1.32, "O7": -1.2, "O8": -1.31, "O9": -1.31, "O10": -1.34, "O11": -1.34, "O12": -1.36, "O13": -1.35}, "mean_basin_volumes_Å3": {"Sr": 16.0, "V": 7.4, "O": 13.2}}, "ground_state": {"method": "r²SCAN+U", "program": "our DFT code", "energy_above_hull_meV_per_atom": 6, "magnetic_order": "ferrimagnetic"}, "notes_on_the_results": {"notes": ["The remaining notes are on the crystal's structure and ground state.", "The crystal's relaxation began in space group Amm2 with 33 atoms in the primitive cell, and didn't keep that symmetry."]}, "run_times": {"this_property": ["Our DFT code, r²SCAN+U single point with Bader charges (33 atoms, 112 k-points, spin-polarised): 3.2 min on 16 vCPUs (AMD EPYC)."]}}